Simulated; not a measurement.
{"formula": "RuSi", "space_group": "Immm", "property": "phonon-limited electrical resistivity", "method": {"name": "Harmonic phonons and their coupling to the electrons by linear response in r²SCAN, without spin–orbit coupling, and then the Boltzmann equation, whose result our own script scales to the converged plasma energy", "program": "dft", "known_error": "In our tests it gave 0.35 to 1.6 times the measured resistivities of 37 compounds, and typically 0.85 times."}, "notes": ["The mesh of phonons stands for a supercell 12 Å wide. The electrons' smearing of 0.4 eV, with which the phonons were calculated, can hide a weak charge-density wave. For the sums over the Fermi surface, the phonons and their coupling were interpolated onto a much denser mesh.", "The resistivity that is given without an axis is the inverse of the conductivity's mean over directions, the mean free path is a mean too, and the plasma energy a root mean square.", "In our tests on 20 superconductors, λ in r²SCAN was typically 1.5 times the value inferred from experiment."], "caution": "Some of these results are doubtful; see the notes after them.", "structure": {"cell": {"a": 2.939, "b": 4.988, "c": 7.247}, "sites": [["Ru", "4i", 0, 0, 0.2909], ["Si", "4g", 0, 0.2436, 0]], "relaxed_in": "r²SCAN", "starting_structure": "a calculated one from the Alexandria database"}, "values": {"resistivity_300K_microohm_cm": 20, "resistivity_by_axis_300K_microohm_cm": {"a": 12, "b": 19, "c": 71}, "resistivity_rise_300K_percent_per_K": 0.38, "resistivity_77K_microohm_cm": 2.2, "resistivity_of_8nm_wire_along_best_of_three_axes_300K_microohm_cm": 17, "current_weighted_mean_free_path_300K_nm": 7.6, "drude_lifetime_300K_fs": 14, "electronic_thermal_conductivity_by_wiedemann_franz_300K_W_per_m_K": 37, "plasma_energy_eV": 4.2, "plasma_energy_by_axis_eV": {"a": 5.3, "b": 4.4, "c": 2.3}, "root_mean_square_fermi_speed_1e6_m_per_s": 0.49, "states_of_both_spins_at_fermi_level_per_eV_per_atom": 0.36, "electron_phonon_coupling_lambda": 0.3, "transport_electron_phonon_coupling": 0.32, "phonon_energy_below_which_half_of_the_transport_coupling_lies_meV": 22, "phonon_energy_below_which_half_of_the_resistivity_at_77K_lies_meV": 20}, "ground_state": {"method": "r²SCAN", "program": "dft", "energy_above_hull_meV_per_atom": 45, "magnetic_order": "none"}, "notes_on_the_results": {"notes": ["In μΩ cm, the resistivity is 1207 times the transport coupling, λ_tr, over the square of the plasma energy in eV, times 0.92 for how fully 300 K excites the phonons, and times 0.98 for the rest: the current favours the states that scatter least, and the bands change within kT of the Fermi level. The rise with temperature and the value at 77 K are by Ziman's formula, which at 77 K lay 10 to 80% above the full Boltzmann equation in our tests.", "The wire is a square one along a, the best of three directions at right angles, whose walls scatter every electron diffusely. Wires in other directions may differ: in our two tests on cubic metals, they gave up to 7% more in NiAl, and about twice as much in ReO₃.", "The mean free path isn't scaled to the converged plasma energy, and its convergence with the mesh for the Fermi surface wasn't checked. With an eighth of the points on the mesh for the Fermi surface, the resistivity comes out 1% lower, and the wire's differs by 1%. The full mesh's density of states is within 3% of the converged one. The phonons' own mesh wasn't refined.", "The remaining notes are on the crystal's structure and ground state.", "The crystal lies 45 meV per atom above another structure of this formula, one from the Materials Project in space group P2_13."]}, "run_times": {"this_property": ["r²SCAN single point (4 atoms, 192 k-points): 3 s on 4 vCPUs (AMD EPYC).", "r²SCAN relaxation (4 atoms, 675 k-points, 3 steps): 6 s on 4 vCPUs (AMD EPYC).", "r²SCAN relaxation (4 atoms, 4,320 k-points, 3 steps): 10 s on 16 vCPUs (AMD EPYC).", "r²SCAN DFPT electron–phonon coupling with its ground state, Boltzmann resistivity and Eliashberg equations (4 atoms, 864 k-points, 32-point q-mesh, 10,976-point fine k- and q-mesh): 4.9 min on 60 vCPUs (Intel Xeon).", "Together these used 4.9 vCPU-hours."]}}